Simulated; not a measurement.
{"formula": "Mn2B", "space_group": "I4/mcm", "property": "magnetic ground state among collinear orders", "method": {"name": "r²SCAN", "program": "dft", "known_error": "On metals of V to Ni other than oxides and halides in our tests, it told rightly whether a magnet has a net moment or is an antiferromagnet in 82 of 96, made strong magnets' net moments 14% too large on average, and gave moments to 13 of 22 that have no magnetic order."}, "notes": ["The moments are spins alone, and a site's is that within a sphere whose radius is about 0.4 of its atom's shortest bond.", "Moments that are too large can reverse the polarisation's sign, as they do in iron.", "In our tests r²SCAN made most magnetic metals' net moments too large, a few by over half. A weak moment can be several times too large, and even a large one may not be real."], "caution": "Some of these results are doubtful; see the notes after them.", "structure": {"cell": {"a": 5.097, "c": 4.229}, "sites": [["Mn", "8h", 0.1625, 0.6625, 0], ["B", "4a", 0, 0, 0.25]], "relaxed_in": "r²SCAN", "starting_structure": "a measured one from the Crystallography Open Database"}, "values": {"magnetic_order": "ferrimagnetic", "kind_of_order_is_decided_in_this_method": true, "net_moment_μB_per_formula_unit": 0.07, "magnetisation_T": 0.028, "site_moments_μB": {"Mn": [2.52, 0.12, -2.62]}, "spin_polarisation_at_fermi_level_percent": -39, "list_of_orders": [{"order": "spins opposed in half of the Mn–Mn pairs at 2.40 Å, half at 2.43 Å and half at 2.69 Å", "energy_meV_per_magnetic_atom": -249}, {"order": "spins opposed in all of the Mn–Mn pairs at 2.40 Å, all at 2.43 Å and half at 2.69 Å (2.1 μB on Mn)", "energy_meV_per_magnetic_atom": -210}, {"order": "spins opposed in all of the Mn–Mn pairs at 2.40 Å, half at 2.43 Å and half at 2.69 Å (2.0 μB on Mn)", "energy_meV_per_magnetic_atom": -91}, {"order": "spins opposed in all of the Mn–Mn pairs at 2.40 Å, none at 2.43 Å and half at 2.69 Å (1.9 μB on Mn)", "energy_meV_per_magnetic_atom": -88}, {"order": "parallel spins (1.9 μB on Mn)", "energy_meV_per_magnetic_atom": 0}]}, "ground_state": {"method": "r²SCAN", "program": "dft", "energy_above_hull_meV_per_atom": 40}, "notes_on_the_results": {"notes": ["By their coarse meshes of k-points, the list's energies can be several meV off.", "The polarisation is averaged over about 0.1 eV, and is negative since it favours the minority spin.", "Spins are opposed in all of the Mn–Mn pairs at 2.34 Å and in all at 2.46 Å.", "This is the lowest state found from 17 collinear starts. The list's distances and energies, per magnetic atom, are from rougher runs with fewer k-points, on the structure relaxed from parallel spins. The order that ends lowest has all at 2.40 Å and all at 2.43 Å opposed. With the two compared states relaxed and with the full k-points, this state lies 277 meV per magnetic atom below parallel spins. The list leaves out further states, from +0.7 up. The atoms that count as magnetic here are half of the Mn.", "In its magnetic order, a distortion strains the crystal by up to 1.0% and shifts atoms by up to 0.01 Å, which is averaged out in the structure that is given."]}}